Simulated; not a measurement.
{"formula": "Co3RhSe8", "space_group": "C2/m", "property": "plasma frequency and Fermi velocity", "method": {"name": "r²SCAN+rVV10", "program": "The DFT code and BoltzTraP2 26.3.1", "known_error": "In our tests on 28 metals, its plasma frequencies missed the measured ones by 13% in the median and were mostly too high, most of all in the magnets Fe and FeSn, at 1.7 and 2.6 times the measured."}, "notes": ["BoltzTraP2 interpolated the bands from 1969 irreducible k-points. The sums over the Fermi surface are at 300 K, without spin–orbit coupling. The plasma frequency is Drude's, unscreened. All electrons are taken to have one mean free path λ, which isn't calculated. Correlations that make electrons heavier are left out."], "values": {"plasma_frequency_eV": 3.75, "rms_fermi_velocity_1e5_m_per_s": 3.96, "resistivity_times_mean_free_path_1e-16_ohm_m2": 15.4, "lowest_plasma_frequency_eV": 2.86, "highest_plasma_frequency_eV": 4.16, "resistivity_times_mean_free_path_along_best_axis_1e-16_ohm_m2": 12.6, "resistivity_times_mean_free_path_along_worst_axis_1e-16_ohm_m2": 24.5}, "structure": {"cell": {"a": 10.276, "b": 7.004, "c": 7.948, "beta": 130.32}, "sites": [["Co", "2a", 0, 0, 0], ["Co", "4f", 0.25, 0.25, 0.5], ["Rh", "2b", 0, 0.5, 0], ["Se", "4i", 0.0468, 0, 0.3335], ["Se", "4i", 0.4514, 0, 0.6547], ["Se", "8j", 0.2114, 0.2411, 0.1727]], "relaxed_in": "r²SCAN+rVV10", "starting_structure": "a calculated one from the Alexandria database"}, "ground_state": {"method": "r²SCAN+rVV10", "program": "dft", "energy_above_hull_meV_per_atom": 68, "magnetic_order": "none"}, "notes_on_the_results": {"notes": ["The plasma frequency is 4.16 eV at 8° from the normal to the ab plane, 4.07 along b and 2.86 at 8° from a, with a root mean square of 3.75. On their own k-mesh, these sums have 0.62 states per eV and atom at the Fermi level.", "The resistivity times λ is 12.6 × 10⁻¹⁶ Ω m² at 7° from the normal to the ab plane, 13.5 along b and 24.5 at 7° from a, with a harmonic mean of 15.4."]}, "run_times": {"this_property": ["r²SCAN+rVV10 single point with band energies, 8 runs (12 atoms, 192 k-points): from 27 s (bands at 300 k-points) to 77 s (bands at 320 k-points) on 16 vCPUs, summing to 5.4 min.", "BoltzTraP2, band interpolation and Boltzmann transport, 4 runs (12 atoms): from 3 s (6 bands, 97 irreducible k-points) to 25 s (7 bands, 1,969 irreducible k-points) on 4 vCPUs (AMD EPYC), summing to 42 s.", "Together these used 89 vCPU-minutes."]}}